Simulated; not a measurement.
{"material": "amorphous SiO₂/largely crystalline HfO₂ with an oxide layer of 75% Sr and 25% Al", "family": "dipole layers between amorphous silica and largely crystalline hafnia", "design": {"dopant": "Al", "codopant": "Sr", "share": 75}, "added_cations_1e14_per_cm2": {"Al": 1.81, "Sr": 5.44}, "method": "Learned potentials made this structure. NEP89 quenched the two films, and PET-MAD relaxed them, and then, with every mass set to 25 u, melted the middle of the stack at 5000 K, held it at 3200 K for 4.5 ps, cooled it to 1400 K in 9 ps and then to 100 K, and relaxed it. r²SCAN at 500 eV (PAW, Γ point, dipole correction) then relaxed it for up to 12 steps, towards 0.12 eV/Å. Atoms tagged 0 stayed where the potentials put them, and those tagged 2 moved as one body. The undoped stacks' and crystalline oxides' values were calculated beforehand in the DFT code, with the same PAW files. A threshold shift is the vacuum step of a blank, which is the same stack with a layer of HfO₂, less this stack's.", "check_against_measurements": "This method missed its check: for six elements, differences between mean shifts were 0.32 V off, where 0.25 was allowed and predicting no change gives 0.44. That supports a large change's direction, and not its size. The other quantities are unchecked. Measured with Al alone, in other stacks: +40 mV for each 10¹⁴/cm² (Suarez-Segovia et al., IEEE Electron Device Letters), and +0.12 V for 0.56 nm of its oxide (Zheng et al., IEEE Transactions on Electron Devices, 2022). Measured with Sr alone, in other stacks: the most negative of five caps of unknown dose (Kirsch et al., Applied Physics Letters, 2008), whose shifts were 0.25 to 0.6 V in size (Sivasubramani et al., VLSI Symposium 2007).", "limits": "There is no silicon channel, gate metal or fixed charge, and the layer was put at the interface by hand. The potentials have no explicit long-range electrostatics. PET-MAD's energies favour large dipoles more than r²SCAN's do, so it probably exaggerates differences between layers. The slab's free faces can set its gap. The melt's height is fixed by an assumed volume for each oxide, which the added thickness mostly repeats.", "note": "This is one small glass. Its step scatters from glass to glass by 0.6 to 1.2 V, depending on the layer, so only the mean of many is a prediction. A state's shares are as the DFT code divides it among the atoms, and another division would give other shares.", "zero_of_the_shifts": "The blank only adds HfO₂ to HfO₂, which should shift nothing, yet its vacuum step lies 0.26 ± 0.05 V from that of the stack with no layer, for an unknown cause. So the zero of these shifts is unsure by about that much, and those from the blank were mostly more negative than the measured ones.", "threshold_shift_of_all_cells_V": {"mean": -0.864, "standard_error": 0.083, "cells": 128, "mean_from_the_stack_with_no_layer": -0.599}, "r2SCAN": {"vacuum_step_hafnia_less_silica_eV": -1.405, "slab_gap_eV": 3.892, "highest_filled_state_shares": {"O": 0.95, "Si": 0.0, "Hf": 0.04, "Sr": 0.01, "Al": 0.0}, "lowest_empty_state_shares": {"O": 0.44, "Si": 0.0, "Hf": 0.56, "Sr": 0.0, "Al": 0.0}, "threshold_shift_V": -0.27, "largest_force_left_eV_per_angstrom": 0.109, "dopants": {"Al": {"effective_coordination_number": 3.91, "oxygen_bond_angstrom": 1.764, "share_of_its_oxygens_on_Si": 0.75, "share_of_its_oxygens_on_Hf": 0.38}, "Sr": {"effective_coordination_number": 5.34, "oxygen_bond_angstrom": 2.584, "share_of_its_oxygens_on_Si": 0.41, "share_of_its_oxygens_on_Hf": 0.62}}, "Si_O_Si_bridges": 42, "oxygens_on_one_Si": 12, "O_O_bonds": 0}, "structure_from_the_learned_potentials": {"cell_angstrom": [10.5, 10.5, 29.0], "elements": "O O O Si O O O Si Si Si O O O O Si O O O O O O O O O O Si Si O O O Si Si O Si O O Si O O O Si Si Si O Si O O Si O O O O O O O O Si O Si O O Si Si O Si O Si Si O Si O O O Hf O O Hf O O Hf O O O Hf O O Hf Hf Hf O O Hf Hf O O O Hf Hf O O O O O O O Hf O Hf Hf Hf O O O O O O O Hf O O Hf O O Hf O Hf O O O Hf Hf O Hf O O O O O O O O Hf Hf O Sr O Al Sr O O O Al Sr O O Sr O O Sr Sr O", "tags": "10011101101011011000001010011010111000100000101001110010001011000011011122122111111212222111221121222212211112121222111122112111111121211222212111111111111111111", "positions_angstrom": [[8.713, 6.61, 12.041], [8.244, 7.063, 5.178], [1.873, 1.411, 6.998], [3.212, 4.0, 12.186], [2.134, 5.302, 12.424], [2.537, 6.358, 10.154], [1.326, 9.439, 7.267], [7.522, 6.171, 11.006], [9.765, 2.686, 9.648], [7.905, 9.722, 8.474], [6.775, 2.272, 12.438], [9.821, 8.393, 6.457], [6.775, 6.477, 13.877], [2.399, 2.711, 12.792], [4.308, 3.884, 6.387], [3.096, 0.264, 11.873], [5.81, 3.05, 9.98], [9.495, 9.501, 8.804], [7.973, 9.884, 5.263], [5.726, 4.216, 5.664], [7.394, 2.097, 5.531], [3.8, 10.243, 7.492], [1.327, 0.486, 13.804], [7.485, 3.846, 7.58], [7.638, 6.033, 9.389], [7.238, 3.66, 5.967], [0.405, 1.994, 6.747], [0.256, 2.238, 10.79], [7.185, 4.641, 11.473], [1.698, 5.361, 7.734], [6.014, 8.931, 10.972], [2.68, 9.256, 8.115], [3.428, 3.846, 10.581], [2.994, 9.422, 11.008], [8.256, 2.263, 10.332], [7.784, 0.582, 7.593], [1.443, 4.853, 6.203], [3.001, 4.612, 5.693], [4.566, 4.299, 12.974], [8.394, 4.509, 5.189], [8.338, 4.94, 8.438], [3.43, 1.327, 7.387], [1.965, 6.646, 8.673], [0.536, 7.417, 8.73], [8.374, 6.86, 13.666], [4.382, 4.26, 7.991], [9.464, 4.264, 9.391], [0.031, 8.687, 7.859], [7.431, 8.528, 7.435], [2.21, 9.679, 9.626], [6.031, 9.723, 12.367], [8.868, 8.372, 14.074], [0.649, 3.451, 6.11], [0.347, 5.81, 5.4], [7.015, 9.648, 9.844], [4.195, 2.248, 6.3], [9.213, 5.822, 5.715], [9.158, 5.789, 7.342], [7.008, 3.076, 11.047], [9.852, 1.128, 5.867], [4.173, 6.869, 12.467], [2.657, 1.128, 13.18], [8.248, 0.815, 6.039], [3.086, 7.684, 8.054], [8.273, 8.459, 6.02], [10.147, 2.132, 8.142], [2.773, 6.699, 11.726], [4.35, 3.323, 9.355], [3.798, 1.894, 8.859], [7.288, 2.274, 14.02], [4.456, 8.952, 10.49], [6.448, 7.376, 11.111], [9.225, 1.058, 21.546], [5.301, 9.895, 22.246], [7.114, 4.877, 18.761], [4.027, 2.752, 23.444], [5.5, 6.215, 21.934], [0.447, 10.235, 19.622], [9.611, 7.992, 20.942], [1.786, 4.335, 19.65], [1.402, 4.386, 17.667], [2.121, 6.294, 20.559], [0.258, 2.859, 19.882], [2.92, 7.778, 23.19], [8.943, 7.245, 17.929], [1.133, 4.428, 21.751], [5.394, 2.682, 21.904], [7.854, 1.015, 23.082], [0.463, 6.424, 21.734], [5.248, 6.566, 19.756], [8.385, 2.001, 18.777], [7.19, 0.602, 19.484], [2.68, 4.431, 23.053], [3.481, 9.733, 23.639], [8.935, 3.852, 21.296], [7.406, 6.747, 20.977], [0.062, 2.626, 22.011], [3.995, 1.072, 19.04], [6.1, 8.164, 22.735], [6.949, 6.003, 23.431], [3.887, 4.335, 21.408], [6.415, 4.401, 21.527], [5.462, 2.432, 19.766], [8.814, 9.536, 23.044], [1.226, 8.373, 22.281], [0.028, 5.893, 17.458], [2.728, 2.517, 19.289], [4.701, 9.178, 17.12], [8.877, 3.898, 19.231], [8.076, 7.637, 22.605], [5.83, 0.335, 18.085], [9.223, 2.685, 23.563], [1.221, 7.482, 18.4], [1.55, 2.761, 23.616], [1.651, 6.187, 23.495], [1.204, 0.769, 22.075], [3.63, 1.099, 17.033], [7.218, 7.775, 19.262], [10.376, 9.736, 16.696], [3.614, 9.534, 19.026], [10.312, 9.865, 21.482], [3.954, 7.805, 21.532], [4.094, 1.128, 14.069], [4.371, 2.57, 15.787], [6.238, 0.072, 23.821], [5.239, 4.452, 19.171], [8.314, 9.575, 18.827], [1.326, 6.257, 15.835], [6.335, 9.292, 20.369], [3.283, 7.417, 19.385], [3.088, 5.475, 16.536], [2.816, 3.651, 15.491], [7.987, 4.329, 22.929], [5.177, 9.404, 15.245], [6.518, 0.954, 21.517], [3.6, 7.528, 17.289], [7.002, 0.709, 14.449], [6.748, 2.768, 23.412], [9.379, 6.061, 22.941], [3.904, 0.956, 21.568], [4.106, 6.043, 23.453], [10.264, 8.829, 18.413], [2.78, 1.152, 23.214], [3.432, 5.356, 18.643], [0.665, 1.622, 17.884], [6.283, 3.112, 14.992], [5.086, 5.904, 13.618], [7.881, 9.469, 16.018], [4.945, 3.836, 17.271], [2.157, 8.249, 11.889], [10.37, 5.412, 19.554], [5.508, 10.421, 13.863], [0.802, 8.603, 14.712], [9.17, 5.847, 14.655], [8.87, 2.578, 14.024], [0.349, 4.214, 14.176], [6.29, 8.081, 17.501], [9.289, 4.34, 17.259], [7.108, 5.162, 16.164], [9.624, 0.905, 12.293], [4.558, 5.857, 15.287]]}, "structure_after_r2SCAN": {"cell_angstrom": [10.5, 10.5, 29.0], "elements": "O O O Si O O O Si Si Si O O O O Si O O O O O O O O O O Si Si O O O Si Si O Si O O Si O O O Si Si Si O Si O O Si O O O O O O O O Si O Si O O Si Si O Si O Si Si O Si O O O Hf O O Hf O O Hf O O O Hf O O Hf Hf Hf O O Hf Hf O O O Hf Hf O O O O O O O Hf O Hf Hf Hf O O O O O O O Hf O O Hf O O Hf O Hf O O O Hf Hf O Hf O O O O O O O O Hf Hf O Sr O Al Sr O O O Al Sr O O Sr O O Sr Sr O", "tags": "10011101101011011000001010011010111000100000101001110010001011000011011122122111111212222111221121222212211112121222111122112111111121211222212111111111111111111", "positions_angstrom": [[8.893, 6.456, 11.922], [8.244, 7.063, 5.178], [1.873, 1.411, 6.998], [3.311, 3.978, 12.14], [2.254, 5.281, 12.416], [2.519, 6.338, 10.141], [1.326, 9.439, 7.267], [7.604, 6.119, 10.973], [9.784, 2.692, 9.642], [7.905, 9.722, 8.474], [6.8, 2.203, 12.364], [9.821, 8.393, 6.457], [6.948, 6.413, 13.723], [2.462, 2.68, 12.649], [4.308, 3.884, 6.387], [3.239, 0.23, 11.774], [5.852, 3.003, 9.921], [9.495, 9.501, 8.804], [7.973, 9.884, 5.263], [5.726, 4.216, 5.664], [7.394, 2.097, 5.531], [3.8, 10.243, 7.492], [1.433, 0.464, 13.666], [7.485, 3.846, 7.58], [7.598, 6.015, 9.356], [7.238, 3.66, 5.967], [0.405, 1.994, 6.747], [0.283, 2.251, 10.777], [7.216, 4.596, 11.434], [1.698, 5.361, 7.734], [6.076, 8.892, 10.921], [2.68, 9.256, 8.115], [3.499, 3.895, 10.534], [3.1, 9.361, 10.969], [8.291, 2.232, 10.285], [7.784, 0.582, 7.593], [1.443, 4.853, 6.203], [3.001, 4.612, 5.693], [4.689, 4.205, 12.908], [8.394, 4.509, 5.189], [8.338, 4.94, 8.438], [3.43, 1.327, 7.387], [1.965, 6.646, 8.673], [0.536, 7.417, 8.73], [8.555, 6.796, 13.526], [4.382, 4.26, 7.991], [9.464, 4.274, 9.4], [0.031, 8.687, 7.859], [7.431, 8.528, 7.435], [2.234, 9.638, 9.642], [6.089, 9.733, 12.265], [9.039, 8.325, 13.838], [0.649, 3.451, 6.11], [0.347, 5.81, 5.4], [7.029, 9.665, 9.82], [4.195, 2.248, 6.3], [9.213, 5.822, 5.715], [9.158, 5.789, 7.342], [7.04, 3.029, 10.996], [9.852, 1.128, 5.867], [4.354, 6.754, 12.272], [2.754, 1.117, 13.044], [8.248, 0.815, 6.039], [3.086, 7.684, 8.054], [8.273, 8.459, 6.02], [10.147, 2.132, 8.142], [2.884, 6.648, 11.68], [4.392, 3.312, 9.33], [3.798, 1.894, 8.859], [7.381, 2.206, 13.918], [4.526, 8.845, 10.412], [6.628, 7.395, 11.128], [9.251, 1.061, 21.218], [5.327, 9.898, 21.919], [7.175, 4.897, 18.48], [4.053, 2.755, 23.117], [5.526, 6.218, 21.606], [0.482, 10.241, 19.303], [9.632, 8.007, 20.572], [1.822, 4.343, 19.33], [1.463, 4.397, 17.341], [2.151, 6.305, 20.261], [0.29, 2.857, 19.551], [2.947, 7.781, 22.863], [8.986, 7.235, 17.564], [1.159, 4.431, 21.424], [5.42, 2.685, 21.576], [7.88, 1.018, 22.755], [0.489, 6.427, 21.406], [5.293, 6.582, 19.443], [8.414, 1.988, 18.461], [7.237, 0.586, 19.165], [2.706, 4.434, 22.726], [3.508, 9.736, 23.312], [8.963, 3.852, 20.973], [7.442, 6.732, 20.665], [0.088, 2.629, 21.683], [4.016, 1.077, 18.777], [6.126, 8.167, 22.408], [6.975, 6.006, 23.104], [3.913, 4.338, 21.081], [6.441, 4.404, 21.2], [5.491, 2.442, 19.459], [8.841, 9.539, 22.717], [1.252, 8.376, 21.954], [0.065, 5.884, 17.093], [2.752, 2.523, 19.006], [4.736, 9.173, 16.871], [8.94, 3.874, 18.911], [8.102, 7.64, 22.278], [5.84, 0.338, 17.803], [9.249, 2.688, 23.236], [1.255, 7.454, 18.072], [1.576, 2.764, 23.289], [1.677, 6.19, 23.168], [1.231, 0.772, 21.748], [3.624, 1.117, 16.774], [7.278, 7.75, 18.952], [10.457, 9.734, 16.42], [3.641, 9.53, 18.762], [10.338, 9.868, 21.155], [3.98, 7.808, 21.205], [4.189, 1.165, 13.906], [4.428, 2.588, 15.574], [6.264, 0.075, 23.494], [5.298, 4.472, 18.91], [8.354, 9.565, 18.471], [1.432, 6.254, 15.521], [6.413, 9.279, 20.061], [3.306, 7.424, 19.089], [3.163, 5.484, 16.282], [2.88, 3.659, 15.224], [8.013, 4.332, 22.602], [5.126, 9.365, 14.99], [6.544, 0.957, 21.19], [3.621, 7.537, 17.0], [7.076, 0.65, 14.354], [6.774, 2.771, 23.085], [9.405, 6.064, 22.614], [3.93, 0.959, 21.241], [4.132, 6.046, 23.126], [10.313, 8.814, 18.124], [2.806, 1.154, 22.887], [3.476, 5.364, 18.371], [0.722, 1.616, 17.54], [6.403, 3.065, 14.881], [5.258, 5.832, 13.459], [7.968, 9.348, 15.776], [4.98, 3.844, 17.038], [2.312, 8.208, 11.915], [10.408, 5.408, 19.214], [5.561, 10.447, 13.721], [0.992, 8.579, 14.523], [9.327, 5.83, 14.582], [8.963, 2.498, 13.872], [0.459, 4.129, 14.008], [6.326, 8.076, 17.215], [9.376, 4.27, 16.955], [7.198, 5.135, 15.974], [9.713, 0.793, 12.223], [4.704, 5.829, 15.104]]}, "run_times": ["melt and quench of 2 cells with the learned potential PET-MAD, 64 runs (161 atoms): 2,512 to 5,317 s each on 4 vCPUs (AMD EPYC, Intel Xeon).", "r²SCAN relaxation, 128 runs (161 atoms): 124 to 1,238 s each on 16 vCPUs (AMD EPYC, Intel Xeon).", "HSE06 single point, 4 runs (161 atoms): 548 to 778 s each on 16 vCPUs (AMD EPYC, Intel Xeon)."]}